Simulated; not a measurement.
{"material": "A free film of antipolar orthorhombic (Pbca) Hf0.5Zr0.5O2 with (210) faces, 12 layers of cations thick, at its crystal's own lattice, bare", "series": ["A free film of antipolar orthorhombic (Pbca) Hf0.5Zr0.5O2 with (210) faces, at its crystal's own lattice, bare. What changes is the thickness.", "A free film of Hf0.5Zr0.5O2 with faces that come from the fluorite cube's {110}, 12 layers of cations thick, at its crystal's own lattice, bare. What changes is the phase and its face.", "A free film of a compound in the phase antipolar orthorhombic (Pbca) with (210) faces, 12 layers of cations thick, at its crystal's own lattice, bare. What changes is the compound."], "method": "Plane-wave PAW DFT in VASP 6.6.1, with static nuclei and a 600 eV cutoff, on a neutral periodic film of Zr24Hf24O96 with 14 Å of vacuum and a dipole correction. It was cut from the crystal's r²SCAN+rVV10 structure (indexed on a cell of 10.024, 5.238 and 5.063 Å at 90.0°, 90.0° and 90.0°), with a face of 5.063 × 14.499 Å at 90.0°. Hf and Zr fill alternate planes, which cross the film. Energies are on a 2×1 k-mesh that is shifted off Γ. Levels are on a 2×2 one with Γ, which can miss a band's edge, and so are HSE06's energies, as differences from r²SCAN+rVV10's. One-shot HSE06 is HSE06's energy and levels on r²SCAN+rVV10's orbitals, without self-consistency. There is no vibrational energy, substrate or electrode. The learned potential PET-MAD, with an electrostatic term of ours, relaxed 714 arrangements of a face on 1 cut between the layers of cations, with the inside held, and then 21 whole films. It also relaxed 4 starts made from the forms that like films take at another thickness or strain, in a smaller cell or in a like compound, or from its own with Hf and Zr exchanged. With steps from PET-MAD, r²SCAN+rVV10 relaxed 1 structure. No larger cell was searched, and no other phase unless this film or a like one fell into it. Every atom was free, with no symmetry. The other functionals' values are single points on that structure and on its crystal's. By our own marks, a film keeps its phase if at most a twentieth of its middle layers' bonds break, as few are new, and as vectors they lie within 0.35 Å of the crystal's on average. A bond that moves by over 1.2 Å counts as broken.", "known_errors": ["r²SCAN+rVV10's bare surface energies, as means over Wulff shapes, against 17 measured on oxides, nearly all by calorimetry on powders: 28% off on average (our mark is 25%), and 7 are too large in size; the changes between them are 79% off (mark 50%), and 37 of 49 go the right way. This missed our marks. The measurements disagree too: monoclinic ZrO2 has 3.45 J/m² by its heat of solution (Radha et al., 2009), and 1.93 by that of adsorbing water (Drazin and Castro, 2015).", "r²SCAN+rVV10's shifts of the outer atoms, against 18 from diffraction on TiO2, Al2O3, MgO and ZnO: 64% off on average (our mark is 40%), and 12 are too large in size; 16 of 18 have the right sign. This missed our marks.", "The crystals' ionisation energies in HSE06, one-shot or self-consistent, against 9 from photoemission on oxides and GaN: 7% off on average (our mark is 10%), and 3 are too large in size; the changes between them are 71% off (mark 50%), and 24 of 27 go the right way. This missed our marks.", "A search with twice the effort, from another seed, found a lower form, by over 0.02 J/m², in 0 of 40 bare films that keep their phase. The largest gain was 0.00 J/m², or 0% of their mean surface energy.", "The records give the forms so found, but a film with no such start may have missed as much.", "In PBEsol, Quantum ESPRESSO's energies for each area differ from VASP's by 1.1% on average, in 82 of our bare films.", "On average over the 306 of our bare Hf0.5Zr0.5O2 films that had both, one-shot HSE06 differs from self-consistent HSE06 by 0.2% in the energy for each area, +0.05 eV (+0.6%) in the ionisation energy and +0.13 eV (+2.4%) in the gap."], "thickness_at_the_crystal's_density_nm": 2.17, "r²SCAN+rVV10_phase": "Of the 156 bonds that its middle has as cut, it has broken 0, and it has made 0 new. As vectors they lie 0.02 Å from the crystal's. The coordination there is 6.9. So it keeps its phase.", "energies": {"about": "The film's energy over that of its crystal, for the area of its two faces, so it's their mean.", "surface_energy_J_per_m2": {"r²SCAN+rVV10": 1.967, "r²SCAN": 1.719, "PBEsol": 1.584, "LDA": 1.781, "one-shot HSE06": 1.577, "spread_as_percent_of_the_main_value": 20}, "the_compound's_usual_phase": "monoclinic (P2₁/c)", "the_film's_energy_over_that_phase's_crystal_meV_per_cation": {"r²SCAN+rVV10": 397.5, "r²SCAN": 369.4, "PBEsol": 343.5, "LDA": 367.2, "one-shot HSE06": 356.2}, "its_own_crystal's_part_of_that_meV_per_cation": {"r²SCAN+rVV10": 22.0, "r²SCAN": 41.3, "PBEsol": 41.1, "LDA": 27.2, "one-shot HSE06": 55.1}}, "r²SCAN+rVV10_stress": {"about": "The film's stress beyond its crystal's, as the mean of its two faces. It's positive where a face would shrink, and x is along the cell's first axis.", "surface_stress_N_per_m": {"xx": -2.72, "yy": 0.73, "xy": 0.0}}, "levels_eV": {"the_top's_vacuum_over_the_bottom's": {"r²SCAN+rVV10": -0.19, "r²SCAN": -0.19, "PBEsol": -0.17, "LDA": -0.16}, "about_the_edges": "Against the vacuum beside each face. The film's own edges are its last filled and first empty levels, wherever in the film they lie. The crystal's edges are those of the bulk, placed by the mean potential at the middle layers' cations, so they leave out surface states and confinement.", "the_film's_own_edges": {"r²SCAN+rVV10": {"top": {"ionisation_energy": 5.7, "electron_affinity": 1.81}, "bottom": {"ionisation_energy": 5.88, "electron_affinity": 1.99}, "gap": 3.89}, "one-shot HSE06": {"top": {"ionisation_energy": 6.45, "electron_affinity": 1.34}, "bottom": {"ionisation_energy": 6.63, "electron_affinity": 1.52}, "gap": 5.11}}, "the_crystal's_edges": {"r²SCAN+rVV10": {"top": {"ionisation_energy": 6.23, "electron_affinity": 1.68}, "bottom": {"ionisation_energy": 6.42, "electron_affinity": 1.87}, "gap": 4.55}, "one-shot HSE06": {"top": {"ionisation_energy": 6.99, "electron_affinity": 1.2}, "bottom": {"ionisation_energy": 7.17, "electron_affinity": 1.39}, "gap": 5.79}}}, "r²SCAN+rVV10_structure": {"about": "Coordinations are Hoppe's effective ones, with their weighted bond lengths. An anion's charge is Bader's, with its hydrogens'. A face's anions are those down to 1.2 Å under its outer layer of cations.", "space_group_within_0.05_A": "Pc", "its_cut_leaves_two_like_faces": true, "the_crystal": {"coordination": 6.9, "bond_A": 2.141, "bader_charge_e": 2.67, "anions": ["8 O on 3 cations at 2.11 Å, -1.33 e", "8 O on 4 cations at 2.18 Å, -1.34 e"]}, "layers_of_cations_from_the_top": {"coordination": [5.3, 6.7, 6.9, 6.8, 6.9, 6.9, 6.9, 6.9, 6.8, 6.9, 6.7, 5.3], "bond_A": [2.069, 2.138, 2.137, 2.141, 2.142, 2.142, 2.141, 2.142, 2.141, 2.137, 2.136, 2.069], "bader_charge_e": [2.58, 2.65, 2.67, 2.67, 2.67, 2.67, 2.67, 2.67, 2.67, 2.67, 2.66, 2.58]}, "spacings_between_them_A": [1.286, 2.228, 1.488, 2.093, 1.546, 2.073, 1.545, 2.093, 1.489, 2.23, 1.285], "their_changes_from_the_crystal's_percent": [-17.6, 8.1, -4.6, 1.6, -0.9, 0.6, -1.0, 1.6, -4.6, 8.2, -17.6], "each_face's_anions_and_any_foreign_ones_inside": {"top": ["2 O on 2 cations at 2.00 Å, -1.25 e", "8 O on 3 cations at 2.11 Å, -1.31 e"], "bottom": ["2 O on 2 cations at 1.99 Å, -1.26 e", "8 O on 3 cations at 2.11 Å, -1.31 e"]}, "cell_A": [[5.063, 0.0, 0.0], [0.0, 14.499, 0.0], [0.0, 0.0, 34.2]], "fractional_positions": {"O": "0.0040 0.8273 0.7956; 0.4923 0.3273 0.7956; 0.3961 0.5223 0.7949; 0.1002 0.0224 0.7949; 0.9763 0.3409 0.7934; 0.5200 0.8409 0.7934; 0.8942 0.5899 0.7806; 0.6021 0.0898 0.7805; 0.3893 0.6948 0.7598; 0.1069 0.1948 0.7597; 0.9934 0.4470 0.7342; 0.5029 0.9470 0.7342; 0.8904 0.7514 0.7317; 0.6059 0.2513 0.7317; 0.4985 0.4426 0.7313; 0.9978 0.9426 0.7313; 0.4957 0.5914 0.6923; 0.0005 0.0914 0.6923; 0.3740 0.7861 0.6908; 0.1222 0.2861 0.6908; 0.9946 0.5990 0.6886; 0.5016 0.0990 0.6886; 0.6300 0.3486 0.6630; 0.8662 0.8486 0.6630; 0.3745 0.9532 0.6536; 0.1218 0.4532 0.6536; 0.9935 0.7009 0.6279; 0.5028 0.2009 0.6279; 0.6226 0.5189 0.6279; 0.8737 0.0188 0.6279; 0.4918 0.7067 0.6259; 0.0044 0.2067 0.6259; 0.4985 0.8538 0.5853; 0.9981 0.3538 0.5853; 0.1307 0.5446 0.5844; 0.3656 0.0446 0.5844; 0.9988 0.8603 0.5829; 0.4977 0.3603 0.5829; 0.6312 0.6106 0.5574; 0.8651 0.1105 0.5574; 0.1235 0.7146 0.5481; 0.3731 0.2146 0.5481; 0.9945 0.9628 0.5225; 0.5021 0.4628 0.5225; 0.6239 0.7792 0.5219; 0.8727 0.2792 0.5219; 0.0017 0.4688 0.5202; 0.4948 0.9688 0.5202; 0.9976 0.6153 0.4793; 0.4991 0.1153 0.4793; 0.1312 0.8056 0.4785; 0.3655 0.3056 0.4785; 0.4973 0.6214 0.4770; 0.9994 0.1214 0.4770; 0.6307 0.8717 0.4518; 0.8659 0.3717 0.4518; 0.1248 0.9757 0.4425; 0.3719 0.4757 0.4425; 0.5019 0.7237 0.4166; 0.9947 0.2237 0.4166; 0.8723 0.5401 0.4160; 0.6243 0.0401 0.4160; 0.0016 0.7304 0.4141; 0.4950 0.2304 0.4141; 0.9955 0.8774 0.3735; 0.5012 0.3774 0.3735; 0.3655 0.5659 0.3726; 0.1311 0.0659 0.3726; 0.4969 0.8830 0.3716; 0.9998 0.3830 0.3716; 0.8665 0.6330 0.3464; 0.6300 0.1330 0.3464; 0.3725 0.7377 0.3367; 0.1241 0.2376 0.3367; 0.9965 0.4849 0.3109; 0.5001 0.9849 0.3108; 0.8791 0.7992 0.3096; 0.6173 0.2992 0.3096; 0.4954 0.4925 0.3072; 0.0012 0.9925 0.3072; 0.4936 0.6414 0.2683; 0.0028 0.1414 0.2683; 0.1161 0.3344 0.2681; 0.3800 0.8343 0.2681; 0.9973 0.6370 0.2657; 0.4990 0.1370 0.2657; 0.6133 0.3909 0.2400; 0.8829 0.8909 0.2400; 0.4037 0.9974 0.2201; 0.0925 0.4975 0.2201; 0.4820 0.2430 0.2065; 0.0140 0.7430 0.2065; 0.9091 0.0600 0.2050; 0.5871 0.5600 0.2050; 0.4950 0.7568 0.2044; 0.0011 0.2568 0.2044", "Hf": "0.7527 0.7228 0.7833; 0.7436 0.2227 0.7833; 0.2570 0.8291 0.7467; 0.2393 0.3291 0.7467; 0.7534 0.4750 0.6827; 0.7429 0.9750 0.6827; 0.2492 0.5863 0.6388; 0.2471 0.0863 0.6388; 0.7522 0.7361 0.5774; 0.7442 0.2361 0.5773; 0.2523 0.8484 0.5324; 0.2442 0.3484 0.5324; 0.7526 0.9972 0.4717; 0.7440 0.4972 0.4717; 0.2433 0.6095 0.4265; 0.2533 0.1095 0.4265; 0.7438 0.7589 0.3653; 0.7528 0.2589 0.3653; 0.2410 0.8725 0.3221; 0.2555 0.3725 0.3221; 0.7508 0.0196 0.2557; 0.7455 0.5196 0.2557; 0.2679 0.6333 0.2182; 0.2283 0.1333 0.2182", "Zr": "0.7238 0.4517 0.7826; 0.7725 0.9518 0.7826; 0.2474 0.5663 0.7440; 0.2489 0.0663 0.7440; 0.7397 0.7131 0.6777; 0.7565 0.2131 0.6777; 0.2436 0.8277 0.6346; 0.2527 0.3277 0.6346; 0.7527 0.4764 0.5737; 0.7437 0.9764 0.5737; 0.2442 0.0892 0.5282; 0.2523 0.5892 0.5282; 0.7522 0.7375 0.4677; 0.7444 0.2375 0.4677; 0.2525 0.8503 0.4225; 0.2441 0.3503 0.4225; 0.7464 0.4992 0.3613; 0.7502 0.9992 0.3613; 0.2407 0.6111 0.3175; 0.2558 0.1111 0.3175; 0.7547 0.7567 0.2535; 0.7415 0.2567 0.2535; 0.2472 0.3641 0.2157; 0.2489 0.8641 0.2157"}}, "run_times": ["a crystal's r²SCAN+rVV10 relaxation in VASP, with steps from PET-MAD, 2 runs (12 to 24 atoms): 255 to 538 s each on 16 vCPUs (AMD EPYC).", "a search of the faces with the learned potential PET-MAD, 2 runs (144 atoms): 478 to 1,270 s each on 16 vCPUs (AMD EPYC).", "a film's r²SCAN+rVV10 relaxation in VASP, with steps from PET-MAD (144 atoms): 2,754 s on 32 vCPUs (AMD EPYC).", "relaxations with the learned potential PET-MAD (144 atoms): 48 s on 8 vCPUs (AMD EPYC).", "a film's single points in VASP, in r²SCAN+rVV10, r²SCAN, PBEsol and the LDA, with Bader's charges by critic2 (144 atoms): 5,080 s on 32 vCPUs (AMD EPYC).", "a film's one-shot HSE06 single point in VASP, after one in r²SCAN+rVV10 (144 atoms): 8,268 s on 32 vCPUs (AMD EPYC).", "a crystal's single points in VASP, in r²SCAN+rVV10, r²SCAN, PBEsol and the LDA, with Bader's charges by critic2, 3 runs (12 to 24 atoms): 291 to 362 s each on 16 vCPUs (AMD EPYC, Intel Xeon).", "a crystal's one-shot HSE06 single point in VASP, after one in r²SCAN+rVV10, 2 runs (24 atoms): 251 to 497 s each on 16 vCPUs (AMD EPYC, Intel Xeon).", "a crystal's one-shot HSE06 single point in VASP, after one in r²SCAN+rVV10 (12 atoms): 210 s on 8 vCPUs (AMD EPYC)."]}